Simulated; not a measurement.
{"step": "CH3CHCHCCH* → CH3CCHCCH* + H*", "face": "IrAl(110)", "about": "Part of a network of reactions for the thermal atomic layer deposition of IrAl on itself. The slab was cut from the crystal at rev-vdW-DF2's lattice (a = 3.006 Å), and is 6.5 Å thick, with its lowest 50% of atoms held and Al and Ir outermost. In rev-vdW-DF2 it had the lowest surface energy, by only 1 to 3%, of 8 endings of 5 low-index faces that aren't polar, each in its smallest cell, at chemical potentials midway between those of the film's equilibria with its two neighbouring solids. In rev-vdW-DF2's tests of this slab with Cl, CO and an adatom, a finer k-mesh than the energies' moved an energy of adsorption by up to 0.04 eV (2.2%), a wider cell (where the site was the same) by 0.02 eV (1.0%), and more held layers by 0.08 eV (4.1%), where the percentages are of those energies' mean size.", "method": "Plane-wave PAW DFT in our DFT code. rev-vdW-DF2 made the structures and vibrations, from starts that learned potentials proposed, and r²SCAN+rVV10, optB88-vdW and RPBE are single points on those structures. optB88-vdW is close kin to rev-vdW-DF2, so their agreement shows little, and RPBE has no dispersion, so it binds large fragments too weakly. A star marks what is adsorbed. Each fragment is alone in its cell on a clean face, where a film that grows is crowded and rough. Energies are electronic, with no zero-point energy unless they say so. The slab is Al32Ir32, with its lowest 32 atoms held, in a cell of 1.02 nm² by 25 Å, with a dipole correction. Its k-mesh is 2×2 shifted for structures and 3×3 for energies, which are extrapolated from a Gaussian smearing of 0.2 eV. Each energy had a search for lower electronic states. rev-vdW-DF2's also tested for a magnet, and the other methods have spin only where it found one. Wavenumbers are with the slab held still, so by the reduced mass the stretch of a bond to one of its atoms is too low, by up to about half where that atom is much the lighter. Reactants and products are each at their lowest found, and apart, from runs that aren't among those timed here. Free molecules and solids were relaxed in rev-vdW-DF2 too, in cells and meshes of their own, and each method has one cutoff for them and the slab. Atoms count as bonded within 1.22 times the sum of their covalent radii plus 0.1 Å, and hollows of different stacking aren't told apart.", "search": "The learned potential PET-MAD began 18 scans and 40 guesses with the bonds half made, and refined the lowest, which it also tried at 24 other places. Another learned potential climbed from 32 copies of the lowest tops. DFT tried 3 of the lowest paths, and a lower one may exist. Moves between sites and conformers are taken to be faster than the step. One calculator jumped between all these structures, which is the likely cause of any warning on its trajectory's energy.", "known_errors": ["Against 15 barriers of small molecules on Ru, Rh, Ir and NiAl, derived from measurements (three are those of functionals that match molecular beams, one of them RPBE), the mean absolute error was 0.41 eV (46% of the mean size) in rev-vdW-DF2, 0.50 (55%) in r²SCAN+rVV10, 0.35 (39%) in optB88-vdW and 0.16 (18%) in RPBE. On average rev-vdW-DF2 put the 7 from the gas 0.56 eV (77%) too low, the 5 splittings on the surface 0.29 eV (31%) too low and the 3 recombinations 0.28 eV (22%) too high. In rev-vdW-DF2, 29 differences between them of over 0.2 eV (0.87 on average) were 58% off, and 86% had the right sign. So rev-vdW-DF2 missed our pass mark (0.2 eV and 25%, with differences under 50% off and 85% right in sign). RPBE met it. Trends between faces are barely tested. No measured case had a halogen, a precursor or a large ligand, or was on Mo or a silicide.", "A random 162 steps were searched again on PET-MAD alone, about three times as hard and from another seed. In rev-vdW-DF2 its top was over 0.1 eV lower (about 14% of a typical barrier) in 24, and that much higher in 11. Only 10 of the lower ones were converged saddles that lead to the products, and those were at most 0.5 eV lower.", "As a test of the program alone, VASP made r²SCAN+rVV10 single points on the same structures for 1099 steps of smaller fragments without spin. Its barriers differed from our DFT code's by a mean 0.004 eV (0.6% of their mean size), and by at most 0.03."], "outcome": "The top is a saddle that was converged on DFT's forces, with a negative curvature along its mode. DFT relaxations from its two sides gave the structures before and after it. Those could stop at 0.05 eV/Å, so either may be a shelf and no true minimum.", "top_above_the_reactants_eV": {"rev-vdW-DF2": 0.78, "r²SCAN+rVV10": 0.77, "optB88-vdW": 0.8, "RPBE": 0.77, "range": "0.03 eV, 4% of their mean size (0.03 eV without RPBE)"}, "top_above_the_free_molecule_eV": {"rev-vdW-DF2": -2.07, "r²SCAN+rVV10": -2.47, "optB88-vdW": -1.81, "RPBE": -0.75, "range": "1.72 eV, 97% of their mean size (0.66 eV without RPBE)", "signs": "agree"}, "reaction_energy_eV": {"rev-vdW-DF2": -0.08, "r²SCAN+rVV10": -0.19, "optB88-vdW": -0.03, "RPBE": -0.06, "range": "0.16 eV, of values near zero (0.16 eV without RPBE)", "signs": "too near zero to tell"}, "rates": {"about": "By transition-state theory, at kT/h over the highest in free energy of the top and the two sides, with no tunnelling, diffusion or count of equivalent paths. Where two fragments meet, a constant is per site, and is to be multiplied by both coverages. The adsorbate's atoms vibrate harmonically on a rigid slab, with imaginary modes and those under 50 cm⁻¹ raised to that, which understates the entropy of what is loosely bound.", "°C": [200, 300, 400], "forward": {"rev-vdW-DF2_zero_point_change_to_the_top_eV": -0.15, "rev-vdW-DF2_prefactor_over_the_top_at_300_°C_per_s": "1.8e+13", "log10_rate_constant_per_s": {"rev-vdW-DF2": [6.4, 7.7, 8.6], "r²SCAN+rVV10": [6.5, 7.8, 8.6], "optB88-vdW": [6.3, 7.6, 8.5], "RPBE": [6.6, 7.8, 8.7], "range": [0.3, 0.2, 0.2], "range_without_RPBE": [0.2, 0.2, 0.1]}}, "backward": {"rev-vdW-DF2_zero_point_change_to_the_top_eV": 0.01, "rev-vdW-DF2_prefactor_over_the_top_at_300_°C_per_s": "9.3e+11", "log10_rate_constant_per_s": {"rev-vdW-DF2": [2.7, 4.3, 5.4], "r²SCAN+rVV10": [1.6, 3.4, 4.7], "optB88-vdW": [3.1, 4.6, 5.7], "RPBE": [3.1, 4.6, 5.7], "range": [1.5, 1.2, 1.0], "range_without_RPBE": [1.5, 1.2, 1.0]}}, "from_the_gas": {"about": "Of an ideal gas that is trapped at every collision, and then either leaves or takes this step, on 15 sites a nm².", "collisions_per_site_and_s_at_10_Pa": [9900.0, 9000.0, 8300.0], "log10_chance_per_collision": {"rev-vdW-DF2": [0.0, 0.0, 0.0], "r²SCAN+rVV10": [0.0, 0.0, 0.0], "optB88-vdW": [0.0, 0.0, 0.0], "RPBE": [0.0, 0.0, -0.4], "range": [0.0, 0.0, 0.4], "range_without_RPBE": [0.0, 0.0, 0.0]}}}, "in_rev-vdW-DF2": {"apart": {"CH3CHCHCCH*": "C to 2 Al and 1 Ir (×2); C to 1 Ir (×2)", "CH3CCHCCH*": "C to 2 Al and 1 Ir (×2); C to 1 Ir (×2)", "H*": "H to 1 Ir"}, "along_the_path": {"before": {"eV_against_the_top_on_the_structures_mesh": -0.84, "parting_C6–H7_Å": 1.1, "bonded": "C to 2 Al and 1 Ir (×2); C to 1 Ir (×2)"}, "top": {"eV_against_the_top_on_the_structures_mesh": 0.0, "parting_C6–H7_Å": 1.55, "bonded": "C to 2 Al and 1 Ir (×2); C to 1 Ir; H to 1 Ir"}, "after": {"eV_against_the_top_on_the_structures_mesh": -0.42, "parting_C6–H7_Å": 2.63, "bonded": "C to 2 Al and 1 Ir (×2); C to 1 Ir; H to 2 Ir"}}, "at_the_top": {"bonds_to_the_slab_Å": {"C1–Ir(s)": [2.15], "C1–Al(s)": [2.21, 2.38], "C3–Ir(s)": [2.09], "C3–Al(s)": [2.17, 2.49], "C6–Ir(s)": [2.19], "H7–Ir(s)": [1.66]}, "own_bonds_Å": {"C1–C3": 1.4, "C3–C4": 1.47, "C4–C6": 1.37, "C6–C8": 1.5}, "bader_charge_e": -1.11, "bader_charges_e": {"C1": -0.55, "C3": -0.51, "C4": -0.03, "C6": -0.16, "C8": 0.03}, "work_function_eV": {"clean": 5.22, "with_it": 4.38}, "d_band_centre_of_the_bonded_atoms_when_clean_eV": -1.69, "largest_move_of_a_slab_atom_Å": 0.26, "wavenumbers_cm-1": "653i 74 163 191 229 254 264 356 402 445 475 569 597 623 767 834 954 1005 1012 1053 1135 1199 1310 1358 1406 1418 1483 1863 2896 2959 2985 2995 3015", "structure_Å": "C1 0.00 0.00 1.39; H2 0.24 -0.48 2.35; C3 -1.23 0.68 1.33; C4 -2.29 0.60 2.34; H5 -2.11 0.98 3.35; C6 -3.50 0.03 2.04; H7 -3.23 -1.32 1.33; C8 -4.60 -0.08 3.05; H9 -5.44 0.59 2.78; H10 -5.01 -1.10 3.08; H11 -4.24 0.19 4.06; Al(s) 0.51 1.85 -0.02; Al(s) -1.28 -0.84 -0.22; Ir(s) 1.31 -0.66 -0.18; Ir(s) -2.12 1.76 -0.23; Ir(s) -3.89 -0.60 -0.02"}}, "notes": ["No barrier was sought between the gas and its adsorbed state."], "run_times": ["a search for a fragment's poses with the learned potential PET-MAD (75 atoms): 368 s on 16 vCPUs (AMD EPYC).", "a search for a step's saddles with the learned potential PET-MAD (75 atoms): 593 s on 16 vCPUs (AMD EPYC).", "rev-vdW-DF2 search for a saddle and its ends in our DFT code, with the learned potential PET-MAD choosing the steps (75 atoms): 969 s on 16 vCPUs (Intel Xeon).", "rev-vdW-DF2 relaxation of a slab in our DFT code (64 atoms): 18 s on 16 vCPUs (AMD EPYC).", "rev-vdW-DF2 single point on a slab in our DFT code, with a search for lower electronic states, 3 runs (64 to 75 atoms): 13 to 568 s each on 16 vCPUs (AMD EPYC, Intel Xeon).", "r²SCAN+rVV10 single point on a slab in our DFT code, with a search for lower electronic states, 2 runs (64 to 75 atoms): 79 to 98 s each on 16 vCPUs (AMD EPYC).", "optB88-vdW single point on a slab in our DFT code, with a search for lower electronic states, 2 runs (64 to 75 atoms): 30 to 126 s each on 16 vCPUs (AMD EPYC, Intel Xeon).", "RPBE single point on a slab in our DFT code, with a search for lower electronic states, 2 runs (64 to 75 atoms): 19 to 42 s each on 16 vCPUs (AMD EPYC, Intel Xeon).", "searches for saddles and their ends with a learned potential, and not DFT (75 atoms): 25 s on one shared H100.", "rev-vdW-DF2 force constants of an adsorbate by finite differences in our DFT code, 2 runs (75 atoms): 337 to 729 s each on 16 vCPUs (AMD EPYC, Intel Xeon)."]}